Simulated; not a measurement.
{"formula": "BiNiAtO6", "space_group": "P-31c", "property": "electric field gradients and quadrupole couplings", "method": {"name": "r²SCAN+U (U = 2.4 eV on Ni)", "program": "our DFT code", "known_error": "In our tests on 74 crystals, none a known magnet or with a U, 83 quadrupole couplings lay typically 10% from the measured ones, but small ones can be far off, and in four salts with nearly degenerate d orbitals Fe's Mössbauer splittings were mostly 1.6 to 3 times too large."}, "notes": ["The gradients are for atoms at rest. Vzz is the tensor's principal value of largest size. A coupling is the size of eQVzz/h, for the isotope's tabulated quadrupole moment Q (Stone, IAEA, INDC(NDS)-0833, 2021, and for Bi arXiv:2503.19488). The gradients are calculated with harder PAW data than usual, which can change the gradients at elements other than Bi by about a tenth.", "Spin–orbit coupling is left out, which can move the gradients at and beside Bi and At. In our tests it moved some heavy elements' by next to nothing, and Bi's in Bi₂Se₃ by over half.", "The gradient at Ni is less sure than the known error says. In our repeats of gradients over 0.3 × 10²¹ V/m² that passed our other checks, our DFT code's and VASP's sizes differed by over a quarter at 17 of 48 sites of Ni and 12 of 44 of Ir, against 4% of all others.", "The gradients are those of the magnetic state, whose order, uneven filling of the orbitals or slight distortion can give a site a gradient or an asymmetry that the structure's symmetry forbids. Where it makes a site's atoms differ, the largest is given. An NQR line leaves out the hyperfine field of that order, which would split it.", "The remaining notes are on the crystal's structure and ground state.", "Nearly all the compounds of At from which the hull is built are copies of like elements' compounds, so a missing competing phase is likelier than usual.", "Spin–orbit coupling, left out unless a result names it, is strong in At. In our r²SCAN tests it raised four astatides' formation energies by 0.2 eV per At atom, lowered KAtF₄'s by as much, and narrowed the astatides' gaps by up to 0.9 eV.", "In our tests on oxides of divalent Mn or Ni, the gap in r²SCAN with a U was mostly too narrow, by up to 1.8 eV.", "r²SCAN+U can choose the wrong magnetic order, or give one to a crystal that really has none."], "caution": "The crystal's structure or ground state is in some doubt; see the notes after the results.", "values": {"sites": {"Bi": {"Vzz_1e21_V_per_m2": -7.28, "asymmetry": 0.01, "Vzz_axis": "along c", "isotope": "209Bi", "quadrupole_coupling_size_MHz": 74.3, "highest_NQR_line_MHz": 12.4}, "Ni": {"Vzz_1e21_V_per_m2": 0.27, "asymmetry": 0.11, "isotope": "61Ni", "quadrupole_coupling_size_MHz": 1.07, "highest_NQR_line_MHz": 0.534}, "At": {"Vzz_1e21_V_per_m2": 5.23, "asymmetry": 0.0}, "O": {"Vzz_1e21_V_per_m2": 13.7, "asymmetry": 0.63, "isotope": "17O", "quadrupole_coupling_size_MHz": 8.47, "highest_NQR_line_MHz": 2.38}}}, "structure": {"cell": {"a": 5.309, "c": 9.983}, "sites": [["Bi", "2b", 0, 0, 0], ["Ni", "2c", "1/3", "2/3", 0.25], ["At", "2d", "2/3", "1/3", 0.25], ["O", "12i", 0.0062, 0.3645, 0.6384]], "relaxed_in": "r²SCAN+U (U = 2.4 eV on Ni)", "starting_structure": "a guess, made by putting other elements into another crystal's structure, with its cell estimated from like compounds, by learned potentials and a fit to DFT's volumes"}, "ground_state": {"method": "r²SCAN+U", "program": "our DFT code", "energy_above_hull_meV_per_atom": 83, "magnetic_order": "antiferromagnetic"}, "notes_on_the_results": {"notes": ["Among the atoms of Bi, Vzz lies along 2 different directions.", "By Löwdin's projections, Bi's p orbital along the axis of Vzz holds 0.51 electrons, and the two across it 0.47 each on average. These counts move charge from anions to cations, so they compare only between sites with like neighbours, and to about 0.03 electron. In our tests an imbalance of under 0.2 electron followed the gradient poorly.", "The remaining notes are on the crystal's structure and ground state.", "The ground state's band edges weren't searched for again with spin–orbit coupling, so its gap with that may be too wide."]}, "run_times": {"this_property": ["Our DFT code, r²SCAN+U single point with electric field gradients (36 atoms, 96 k-points, spin-polarised, 800 eV cutoff): 2.1 min on 16 vCPUs (Intel Xeon).", "Our DFT code, r²SCAN+U single point (36 atoms, 96 k-points, spin-polarised): 2.2 min on 16 vCPUs (Intel Xeon).", "Together these used 69 vCPU-minutes."]}}